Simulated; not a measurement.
{"material": "an amorphous solid of 51.0% B₂O₃, 40.0% BaO, 9.0% Al₂O₃ by moles", "nominal_atomic_percent": {"Al": 4.74, "B": 26.84, "Ba": 10.53, "O": 57.89}, "how_its_cells_were_made": "The learned potential PET-MAD-S 1.6 cooled 6 melts of about 101 atoms (starting temperature 3200 to 3700 K) at 89 to 100 K/ps, with its pressure corrected to DFT's, to 45% of their starting temperature, and then to 300 K in a few ps. VASP, in r²SCAN+rVV10 without spin, then relaxed each glass's atoms and volume at 0 K. Springs kept the hot anions from pairing. So fast a quench leaves more disorder than a real glass has, and the composition may really crystallise or unmix.", "cell": "Number 6 of 6. One cell's values scatter about the glass's.", "atoms_in_the_cell": {"Al": 5, "B": 27, "Ba": 11, "O": 59}, "structure": {"method": "A learned potential's quench, last relaxed in r²SCAN+rVV10 by our DFT code.", "cubic_cell_side_angstrom": 11.238, "positions_angstrom": {"Al": [[6.92, 10.15, 7.62], [8.92, 3.09, 9.84], [4.49, 4.69, 4.5], [2.22, 2.93, 3.98], [7.86, 4.11, 5.3]], "B": [[6.91, 5.29, 3.44], [11.03, 0.44, 0.37], [1.07, 7.96, 5.56], [1.93, 8.69, 10.7], [0.11, 7.26, 0.03], [8.06, 7.63, 8.51], [6.74, 7.53, 6.28], [4.31, 10.47, 7.03], [7.33, 1.53, 6.49], [1.2, 1.77, 1.8], [2.92, 3.52, 6.47], [3.09, 1.09, 5.82], [4.17, 7.75, 10.75], [2.23, 7.35, 7.64], [1.61, 3.23, 9.94], [11.13, 1.55, 9.48], [6.84, 2.71, 0.09], [2.97, 5.27, 8.32], [11.03, 4.88, 10.82], [5.52, 9.62, 10.17], [4.66, 6.27, 7.19], [9.4, 0.03, 6.6], [3.25, 9.45, 8.92], [8.03, 5.1, 7.98], [0.12, 5.79, 1.9], [9.25, 1.76, 4.8], [3.3, 7.07, 5.18]], "Ba": [[10.99, 9.38, 8.22], [9.35, 7.58, 3.68], [0.55, 10.9, 3.81], [5.28, 2.85, 8.3], [3.52, 0.81, 10.94], [8.28, 10.31, 0.12], [4.41, 4.51, 0.95], [5.64, 8.37, 2.63], [11.13, 4.24, 7.11], [9.65, 3.33, 2.2], [7.83, 6.31, 0.21]], "O": [[5.41, 9.75, 6.76], [2.85, 3.35, 10.42], [0.59, 8.46, 10.75], [8.4, 5.14, 6.67], [6.97, 2.77, 6.14], [6.29, 5.93, 2.47], [4.46, 8.66, 9.64], [3.6, 3.77, 3.32], [7.06, 3.78, 0.89], [9.69, 4.3, 10.82], [2.53, 8.66, 7.98], [3.51, 6.89, 6.6], [7.87, 3.93, 8.68], [6.48, 10.03, 9.33], [3.81, 10.62, 8.34], [5.59, 2.35, 10.91], [2.84, 7.8, 11.2], [4.37, 5.53, 8.32], [0.08, 7.13, 1.4], [2.49, 4.12, 7.8], [8.55, 1.02, 5.9], [5.38, 9.96, 0.21], [9.61, 1.07, 3.74], [2.2, 0.89, 1.79], [10.13, 2.24, 8.87], [4.15, 4.15, 6.1], [8.7, 10.39, 7.35], [7.91, 6.26, 8.72], [10.91, 6.32, 10.42], [2.2, 6.34, 8.64], [10.81, 0.37, 10.19], [7.97, 1.99, 10.82], [6.23, 4.53, 4.42], [1.84, 3.71, 5.53], [7.4, 8.2, 7.4], [9.34, 3.1, 5.01], [0.35, 4.81, 0.94], [5.88, 6.51, 6.75], [2.49, 1.3, 4.62], [1.06, 7.26, 6.79], [10.69, 10.71, 1.19], [8.74, 8.34, 9.39], [7.92, 8.41, 1.72], [3.61, 11.06, 6.01], [1.21, 1.94, 9.45], [0.95, 2.65, 2.82], [8.25, 5.15, 3.74], [3.21, 2.07, 6.77], [0.2, 1.72, 0.79], [2.34, 9.81, 10.02], [2.27, 7.89, 4.83], [6.67, 0.75, 7.35], [4.07, 6.42, 4.32], [5.09, 6.98, 0.03], [7.02, 7.81, 5.04], [0.65, 4.21, 9.84], [10.7, 0.1, 6.42], [11.02, 5.56, 3.15], [0.02, 8.65, 5.17]]}}, "density": {"method": "The volume that VASP's r²SCAN+rVV10 gave after the learned potential's quench.", "known_error": "It was 4% from the measured density (root mean square) in 45 oxide glasses and dense films.", "g_per_cm3": 3.37}, "thermal_conductivity": {"method": "Calculated by the harmonic theory of Allen and Feldman, in r²SCAN+rVV10 without spin, by our plane-wave PAW DFT code. That relaxed the cell's atoms again at its volume, to 0.003 eV/Å, and found its force constants by perturbation theory, at 500 eV and Γ. They were interpolated to 4×4×4 wavevectors, with the long-ranged forces of the Born charges. A mode's diffusivity sums its couplings to the others by the heat flux, and we gave that sum's delta function a Gaussian's standard deviation of 1.6 meV, which is four spacings of the lower half of the modes. The modes have Bose–Einstein statistics, and the structure is frozen at every temperature. Anharmonicity, the long free paths of sound waves, any electrons' heat and a film's interfaces are left out.", "known_error": "It usually reads low, and it failed its check on films. For about 55 bulk oxide glasses at room temperature, it gave a median 0.8 of the measured value, and 0.65 to 1.1 for eight in ten. About a quarter of those were measured as diffusivities, which we multiplied by our own heat capacities. For 19 oxide and nitride films the median was 0.8 too, but that range was 0.5 to 1.6, and it predicted the changes between one laboratory's films no better than assuming none. In–Zn and In–Ga–Zn oxides read 0.45 to 0.75, and no oxide of Hf or Zr could be checked. Other temperatures are nearly unchecked, and the cold values can be much lower still, as Si₃N₄'s was at 100 K.", "at_300_k_w_per_m_k": 0.416, "along_x_y_and_z_at_300_k_w_per_m_k": [0.417, 0.464, 0.366], "by_temperature_w_per_m_k": {"100 K": 0.265, "150 K": 0.325, "200 K": 0.364, "250 K": 0.393, "300 K": 0.416, "400 K": 0.45, "500 K": 0.473, "600 K": 0.49}}, "dielectric_response": {"method": "Perturbation theory in r²SCAN+rVV10 by our DFT code, on a shifted 2×2×2 mesh, with the ions' part from the harmonic modes at Γ. One soft mode can dominate that part in a cell.", "known_error": "These weren't themselves checked against measurements. In 356 oxide cells both constants were a median 2% above those of a method in VASP, whose static constant erred by about 25% against measured oxides. That one was 1.6 to 1.8 times too high for five of nine films with much La or Zr, and only 0.4 to 0.6 of the four highest measured constants, those of Nb₂O₅, SrTa₂O₆, LaLuO₃ and a bismuth borate.", "electronic_dielectric_constant": 2.57, "static_dielectric_constant": 7.19, "mean_born_charges_e": {"Al": 2.75, "B": 2.13, "Ba": 2.58, "O": -1.69}}, "run_times": ["r²SCAN+rVV10 relaxation, perturbation theory with a field and Allen–Feldman sums in our DFT code (102 atoms): 425 s on 16 vCPUs (AMD EPYC)."]}